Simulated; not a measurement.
{"formula": "Ba2TeO5", "space_group": "C2", "property": "orbital make-up of the electronic states", "method": {"name": "r²SCAN, with Löwdin's projections of the states", "program": "our DFT code", "known_error": "In our tests on 61 crystals, our DFT code and VASP agreed within 0.05 eV on a centre and 1 point on a share nine times in ten, but another choice of orbitals often changes a share by 10 to 60% of itself, and typically moves a centre by 0.1 eV, or by 0.3 for an early metal's d and 0.7 for a metal's p."}, "notes": ["Our DFT code projects the states on free atoms' orbitals, made orthogonal by Löwdin's method, and our own script averages over energy, so counts and shares are approximate.", "A shell's centre is the mean energy of the middle 80% of its filled states, over all its element's atoms, and its marks are the means around their 10% and 90% points. Its count includes its share of the bonds, so a formally empty shell has one too.", "What a shell has below the lowest energy that is counted, as in the 2s bands of N, O and F, is left out, so its count can be short.", "Energies are from the valence-band top, and states are counted down to −12 eV, or −17 for Ba 5p and Te 5s. A shell may have gaps between its marks, so its centre is a mean and needn't be a level. Weight in a distant band can pull a mark far out, and the centre too.", "The shares of the highest filled and the lowest empty state are means over any states that are degenerate with them. Those within 0.3 eV can differ, since a flatter band nearby can outweigh that state.", "The empty d shell of Ba is projected on for the shares, and not for the counts.", "The d shell of Ba is wide enough to take in part of the neighbours' states, so its weight in the filled states can be too high.", "These states are calculated without spin–orbit coupling, which would split Ba 5p and Te 5p.", "The remaining notes are on the crystal's structure and ground state.", "The gap in r²SCAN is typically 20 to 30% too narrow, by our tests."], "caution": "Some of these results are doubtful; see the notes after them.", "structure": {"cell": {"a": 11.067, "b": 5.206, "c": 6.698, "beta": 122.28}, "sites": [["Ba", "4c", 0.2209, 0, 0.7391], ["Te", "2a", 0, 0.9785, 0], ["O", "2a", 0, 0.6226, 0], ["O", "4c", 0.0337, 0.1015, 0.2889], ["O", "4c", 0.202, 0.0001, 0.1255]], "relaxed_in": "r²SCAN", "starting_structure": "a calculated one from the Alexandria database"}, "values": {"filled_shells": {"Ba 5p": {"electrons_per_atom": 5.9, "centre_eV": -10.55, "lower_mark_eV": -10.8, "upper_mark_eV": -9.6}, "Te 5s": {"electrons_per_atom": 0.7, "centre_eV": -8.33, "lower_mark_eV": -9.9, "upper_mark_eV": -8.1}, "Te 5p": {"electrons_per_atom": 1.3, "centre_eV": -4.4, "lower_mark_eV": -4.6, "upper_mark_eV": -3.9}, "O 2p": {"electrons_per_atom": 5.2, "centre_eV": -1.77, "lower_mark_eV": -5.0, "upper_mark_eV": -0.5}}, "shares_within_0.3_eV_of_the_valence_band_top_percent": {"O 2p": 95, "Ba 5d": 3, "the rest": 3}, "shares_within_0.3_eV_of_the_conduction_band_bottom_percent": {"O 2p": 33, "Te 5s": 16, "Ba 5d": 3, "Te 5p": 2, "the rest": 47}, "shares_of_the_highest_filled_state_percent": {"O 2p": 95, "Ba 5d": 1, "the rest": 3}, "shares_of_the_lowest_empty_state_percent": {"O 2p": 29, "Te 5s": 14, "Ba 5d": 3, "Te 5p": 1, "the rest": 53}}, "ground_state": {"method": "r²SCAN", "program": "our DFT code", "energy_above_hull_meV_per_atom": 101, "magnetic_order": "none"}, "notes_on_the_results": {"notes": ["The highest energy at which Ba 5p holds most of the states is −10.28 eV, and the next band begins 1.85 eV above that.", "The rest of the states lies in shells that aren't named, such as most elements' outer s, or in no orbital, as between the atoms. At the conduction-band bottom it is so large that the named shells are a poor description. Most metals' empty p shells aren't projected on, so their neighbours' counts and shares take in part of that weight.", "The remaining notes are on the crystal's structure and ground state.", "Another structure of this formula, one from OQMD in space group C2/c, lies 63 meV per atom below the crystal."]}, "run_times": {"this_property": ["Our DFT code, r²SCAN single point with density of states, 2 runs (8 atoms, 6×6×6 k-mesh, 14×14×14 k-mesh for the density of states): 55 to 56 s each on 16 vCPUs (AMD EPYC).", "Of these, the runs added for the analysis of the shells (methods run: r²SCAN) used 15 vCPU-minutes.", "Of these, the runs added for the analysis of the band edges (methods run: r²SCAN) used 15 vCPU-minutes.", "A calculation may also rest on runs that weren't added for it."]}}